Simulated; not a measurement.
{"formula": "BaGa2H2", "space_group": "P-3m1", "property": "surface energy and work function", "of": {"face": "(1 0 -1 1)", "termination": "H, with Ga at 1.03 Å beneath it as cut"}, "method": {"name": "r²SCAN on a slab", "program": "dft", "known_error": "In our r²SCAN tests, work functions were 0.2 eV too low on average and up to 0.7 (37 faces of 16 crystals), and five elements' mean surface energies within 21% of measurement; compounds' are untested."}, "notes": ["The surface stress is rough: in our test on one face of a metal, it went from 0.8 to 1.9 N/m with the mesh and the thickness.", "The cut isn't flat, but goes round some atoms.", "The cut breaks 14.0 Ba–Ga (3.49 Å), 14.0 Ba–H (2.69 Å) and 3.5 Ga–Ga (2.63 Å) bonds per nm², for the two new faces together.", "The slab is bare and stoichiometric. A learned potential (PET-OMat) chose its cut and starting positions, from which r²SCAN relaxed it. A reconstruction may have been missed, and no other thickness was tried."], "values": {"surface_energy_J_per_m2": 0.88, "work_function_eV": 3.54, "tensile_surface_stress_averaged_over_directions_N_per_m": 0.2, "outer_atoms_move_out_from_slab_middle_A": {"H": -0.03}}, "structure": {"cell": {"a": 4.513, "c": 4.96}, "sites": [["Ba", "1a", 0, 0, 0], ["Ga", "2d", "1/3", "2/3", 0.468], ["H", "2d", "1/3", "2/3", 0.131]], "relaxed_in": "r²SCAN", "starting_structure": "a measured one, of the deuterated compound, from the Crystallography Open Database", "slab": {"atoms": 25, "thickness_A": 15.4, "surface_cell": {"a": 4.51, "b": 6.71, "gamma": 70.3}}}, "ground_state": {"method": "r²SCAN", "program": "dft", "energy_above_hull_meV_per_atom": 0, "magnetic_order": "none"}, "notes_on_the_results": {"notes": ["Another cut of this face gives 0.78 J/m², as the mean of its two sides."]}, "run_times": {"this_property": ["The learned potential PET-OMat, first guess at the structure, which DFT may not use (5 atoms): 9 s on 4 vCPUs (AMD EPYC).", "The learned potential PET-OMat, screening and relaxations of candidate slabs, 3 runs (at most 112 atoms): from 19 s (1 face) to 2.6 min (14 faces) on 16 vCPUs (Intel Xeon), summing to 3.3 min.", "r²SCAN relaxation in a fixed cell, 4 runs (cell with vacuum): from 27 s (25 atoms, 64 k-points, 5 steps) to 40 s (30 atoms, 40 k-points, 6 steps) on 16 vCPUs, summing to 2.1 min.", "r²SCAN single point, 5 runs: from 16 s (10 atoms, 1,176 k-points) to 43 s (25 atoms, 144 k-points, cell with vacuum) on 16 vCPUs (AMD EPYC), summing to 2.5 min.", "r²SCAN single point, 2 runs (5 atoms, 3,168 k-points): 86 to 88 s each on 4 vCPUs (AMD EPYC).", "r²SCAN single point with band energies (30 atoms, 84 k-points, bands at 22 k-points, cell with vacuum): 39 s on 16 vCPUs (AMD EPYC).", "Together these used 2.5 vCPU-hours.", "These runs were for 4 cuts of its faces together."]}}